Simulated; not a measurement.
{"subject": "Diffusion of one Ru adatom on Pt(111) with a quarter monolayer of N", "series": ["Adatoms on Pt(111) with a quarter monolayer of N, in which the adatom changes", "Ru adatoms on Pt(111), with a quarter monolayer of an adsorbate, in which the adsorbate changes"], "substrate": "The cell has Pt₆₄N₄ and one adatom, in 11.10 × 11.10 Å at 60°, and is 23.6 Å high. It was cut from the fcc crystal (a = 3.926 Å in r²SCAN+rVV10), with close-packed rows along x, and its lowest 32 atoms are held. The added element's arrangement is a chosen model, p(2×2) and begun in the fcc hollows, and wasn't compared with others, such as mixed, clustered or misfitted ones. The clean slab was relaxed in each semilocal method, also from one random shake, which found nothing lower by over 0.02 eV. No other reconstruction was tried, whatever the real face does.", "method": {"r²SCAN+rVV10": "Plane-wave PAW in the DFT code, with a cutoff of 570 eV (the middle of a smooth one), 3 × 3 k-points centred on Γ, Gaussian smearing of 0.15 eV extrapolated to zero, and a dipole correction. Spin is collinear, with a free moment. Each site and saddle is converged to 0.03 eV/Å on DFT's own forces, and each saddle's DFT curvature along its path is negative or nearly zero, unless a doubt says otherwise. Forces had an SCF tolerance of 1e-6 eV an atom, which is looser than the default. Each energy had the default, and the program's search for lower electronic states.", "PBEsol": "Converged in the same way at its own lattice constant (-0.2%), with a cutoff of 510 eV. r²SCAN+rVV10's points didn't give its barriers, so it had a search of its own, from those paths.", "RPBE": "Converged in the same way at its own lattice constant (+1.7%), with a cutoff of 510 eV. Its points began at r²SCAN+rVV10's, and it had no search of its own for other sites or paths.", "search": "The learned potential PET-MAD-S v1.6.0 and then PET-OMat-S v1.0.0, corrected to this case's 26 r²SCAN+rVV10 points, proposed the structures. From 11 unlike places it found 7 sites and traced 10 paths between sites. Exchange with the surface's atoms isn't covered. Every energy here is DFT's, but which sites a saddle joins, and the stability of each point in other directions, rest on that corrected potential.", "left_out": "The energies have no zero-point or thermal part, and no spin–orbit coupling. The cell is neutral, and the surface has no defects but those named."}, "known_errors": ["No measurement on a strained, capped, alloyed or partly covered metal was compared. Against 87 measured barriers on flat faces, mostly of metals, r²SCAN+rVV10's median error is 26% (0.08 eV), more often too high than too low, which misses our mark of 20%. Between cases that share an adatom or a substrate and differ by over 0.1 eV, it has the right order in 169 of 186 pairs, with a mean error of 47% of the mean difference. The measurements have errors too, and those of different laboratories sometimes differ severalfold. On the 67 that all three have, the median errors are 25% in r²SCAN+rVV10, 26% in PBEsol and 19% in RPBE.", "Against 26 measured adsorption energies of metal atoms, nearly all on metals, r²SCAN+rVV10's median error is 26% (0.53 eV; always guessing the measured median gives 15%), and it binds too strongly in 21. That misses our mark of 10%.", "A harder search from other starts, begun on another potential, was made for 24 random cases of this sort. It changed none of 31 barriers by over 0.03 eV, and 2 more had a value in only one of the searches. Rearranged structures are only met by chance, and it met one over 0.1 eV below the usual search's lowest in 1 of those cases. In one its lowest site was 1.6 eV (20%) higher.", "In 15 random cases on flat metals, two more layers with a finer k-mesh and more vacuum changed barriers by a mean of 0.01 eV (2% of their mean size) and at most 0.03 eV, and adsorption energies by a mean of 0.04 eV (1% or less of their mean size) and at most 0.14 eV. In 1 case the larger cell gave no barrier. In one more the two cells' lowest sites were unlike structures, 2.8 eV apart.", "In 11 random cases on flat metals, a wider cell changed barriers by a mean of 0.01 eV (3% of their mean size) and at most 0.07 eV, and adsorption energies by a mean of 0.04 eV (1% of their mean size) and at most 0.11 eV. In one more the two cells' lowest sites were unlike structures, 1.1 eV apart."], "meanings": "An adsorption energy is from the clean slab and the free atom, and is negative where the atom binds. A barrier for hopping is the highest saddle on the lowest route that was found from the adatom's lowest site to a copy of it, less that site's energy. A structure counts as rearranged, and not as a site, if an atom of the slab has left its place, or if the adatom lies over 2 Å below where it would touch the slab from above (by covalent radii). The capping N isn't counted in that height, so a site may lie between the caps or under them. At a site the N may have moved to the next hollow, but not off the slab.", "doubts": ["Some of these results are doubtful; see the notes after them."], "energies_eV": {"barrier for hopping, in the easiest direction": {"r²SCAN+rVV10": 0.728, "PBEsol": 0.642, "RPBE": 0.868}, "adsorption energy": {"r²SCAN+rVV10": -4.74, "PBEsol": -5.646, "RPBE": -4.392}}, "agreement_between_methods": ["The barrier for hopping spans 0.226 eV among these 3 methods, or 30% of their mean size.", "The adsorption energy spans 1.254 eV among these 3 methods, or 25% of their mean size.", "They agree on the sign of each energy that more than one of them gives."], "routes_in_r²SCAN+rVV10": {"barrier for hopping, in the easiest direction": "Routes of this height span the whole plane. On the corrected potential one of them has 9 moves, of 1.0, 1.0, 0.3, 0.3, 0.3, 0.3, 1.0, 1.0 and 0.7 Å, and advances by (2.8, -4.8) Å. At its highest saddle it is mostly the surface's atoms that move."}, "sites_and_saddles_in_r²SCAN+rVV10": {"lowest site": {"nearest_neighbours_A": "1 N at 1.67, 2 Pt at 2.52", "height_over_the_clean_slab's_outermost_atom_A": 0.86, "most_displaced_atom_of_the_slab": "N, by 1.59 Å, with its neighbours 1 Ru at 1.67 Å", "adatom's_Bader_charge_e": 0.76, "adatom's_Hirshfeld_moment_muB": -0.89, "cell's_moment_muB": 0.23, "change_in_the_work_function_eV": -0.6, "atoms_around_the_adatom_A": "Ru 0.00 0.00 0.00; N 0.00 1.67 0.11; Pt -1.47 -0.42 -2.00; Pt 1.47 -0.42 -2.00; Pt 0.00 2.12 -1.82; Pt 0.00 -2.72 -2.02; Pt -2.76 2.01 -2.06; Pt 2.76 2.01 -2.06"}, "saddle of the hop": {"energy_over_the_lowest_site_eV": 0.728, "nearest_neighbours_A": "1 N at 1.82, 1 N at 2.20, 1 Pt at 2.52, 1 Pt at 2.57, 1 Pt at 2.66", "height_over_the_clean_slab's_outermost_atom_A": 0.73, "most_displaced_atom_of_the_slab": "N, by 1.34 Å, with its neighbours 1 Ru at 1.82, 1 Pt at 1.99, 1 Pt at 2.01 Å", "adatom's_Bader_charge_e": 0.78, "adatom's_Hirshfeld_moment_muB": 0.76, "cell's_moment_muB": 0.09, "change_in_the_work_function_eV": -0.61, "adatom's_rough_share_of_the_motion_along_the_path": 0.05, "atoms_around_the_adatom_A": "Ru 0.00 0.00 0.00; N 1.78 0.24 -0.27; N -2.13 -0.06 -0.58; Pt 0.10 1.51 -2.02; Pt -1.21 -1.16 -1.94; Pt 1.67 -1.14 -1.73; Pt -2.59 1.44 -1.76; Pt 2.80 1.36 -1.56; Pt 0.21 -3.46 -1.80"}}, "in_the_other_searches": {"PBEsol": {"lowest site": {"nearest_neighbours_A": "1 N at 1.68, 2 Pt at 2.52", "size_of_the_adatom's_moment_muB": 0.0}, "saddle of the easiest hop": {"nearest_neighbours_A": "1 N at 1.81, 1 N at 2.23, 1 Pt at 2.51, 1 Pt at 2.55, 1 Pt at 2.63", "size_of_the_adatom's_moment_muB": 0.0}}}, "clean_surface": {"work_function_eV": {"r²SCAN+rVV10": 5.94, "PBEsol": 5.87, "RPBE": 5.65}, "top_layer's_d_band_centre_from_the_Fermi_level_eV": {"r²SCAN+rVV10": {"Pt": -2.73}}}, "free_atom": {"moment_muB": {"r²SCAN+rVV10": 4.0, "PBEsol": 4.0, "RPBE": 4.0}}, "notes_on_the_results": {"doubts": ["The search met a structure in which the atom has gone beneath the surface, or displaced or reacted with its atoms, and which is 0.08 eV lower in PBEsol. So any barriers are those of a metastable adatom, and the barrier to that structure, which wasn't calculated, may be lower.", "In PBEsol a path between sites that is lower than the hop leads down into a rearranged structure, on the corrected potential. It wasn't counted as a hop, so the atom may well sink or react before it hops, and no rates are given.", "For the clean slab, the program warned in r²SCAN+rVV10 that it couldn't rule out a lower magnetic state."]}, "run_times": ["r²SCAN+rVV10 relaxation of a bulk metal in the DFT code (1 atoms): 10 s on 8 vCPUs (AMD EPYC).", "r²SCAN+rVV10 relaxation of a clean slab (68 atoms): 1,307 s on 16 vCPUs (AMD EPYC).", "search for sites and paths on the learned potential PET-MAD-S v1.6.0 (69 atoms): 298 s on 8 vCPUs (Intel Xeon).", "r²SCAN+rVV10 single points that steer the search in the DFT code, 7 runs (69 atoms): 22 to 39 s each on one H100.", "search for sites and paths on the learned potential PET-OMat-S v1.0.0, corrected to the DFT points so far, 5 runs (69 atoms): 161 to 783 s each on 8 vCPUs (AMD EPYC, Intel Xeon).", "r²SCAN+rVV10 points that settle a minimum, and its search for lower states, in the DFT code, 2 runs (69 atoms): 83 to 119 s each on one H100.", "r²SCAN+rVV10 points that settle a saddle, and its search for lower states, in the DFT code, 3 runs (69 atoms): 85 to 130 s each on one H100.", "r²SCAN+rVV10 single point of a clean slab, with the search for lower states, in the DFT code (68 atoms): 3,372 s on 16 vCPUs (Intel Xeon).", "r²SCAN+rVV10 states of a free atom in the DFT code (1 atoms): 60 s on 8 vCPUs (AMD EPYC).", "PBEsol relaxation of a bulk metal in the DFT code (1 atoms): 7 s on 8 vCPUs (AMD EPYC).", "PBEsol relaxation of a clean slab, 2 runs (68 atoms): 58 to 460 s each on 16 vCPUs (AMD EPYC 9755, Intel Xeon).", "PBEsol single point of a clean slab, with the search for lower states, in the DFT code (68 atoms): 463 s on 16 vCPUs (Intel Xeon).", "PBEsol states of a free atom in the DFT code (1 atoms): 14 s on 8 vCPUs (AMD EPYC).", "PBEsol points that settle a minimum, and its search for lower states, in the DFT code, 3 runs (69 atoms): 38 to 61 s each on one H100.", "PBEsol points that settle a saddle, and its search for lower states, in the DFT code, 6 runs (69 atoms): 48 to 72 s each on one H100.", "PBEsol single points that steer the search in the DFT code, 7 runs (69 atoms): 13 to 33 s each on one H100.", "search for sites and paths on the learned potential PET-OMat-S v1.0.0, corrected to the DFT points so far, 3 runs (69 atoms): 256 to 313 s each on 16 vCPUs (AMD EPYC).", "RPBE relaxation of a bulk metal in the DFT code (1 atoms): 8 s on 8 vCPUs (AMD EPYC).", "RPBE relaxation of a clean slab, 2 runs (68 atoms): 71 to 804 s each on 16 vCPUs (AMD EPYC 9755, Intel Xeon Platinum 8488C).", "RPBE single point of a clean slab, with the search for lower states, in the DFT code (68 atoms): 430 s on 16 vCPUs (Intel Xeon).", "RPBE states of a free atom in the DFT code (1 atoms): 18 s on 8 vCPUs (AMD EPYC).", "RPBE points that settle a minimum, and its search for lower states, in the DFT code, 2 runs (69 atoms): 43 to 66 s each on one H100.", "RPBE points that settle a saddle, and its search for lower states, in the DFT code, 2 runs (69 atoms): 49 to 83 s each on one H100."]}